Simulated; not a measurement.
{"formula": "C14H15NO", "space_group": "P-1", "property": "orbital make-up of the electronic states", "method": {"name": "r²SCAN+rVV10, with Löwdin's projections of the states", "program": "our DFT code", "known_error": "In our tests on 61 crystals, our DFT code and VASP agreed within 0.05 eV on a centre and 1 point on a share nine times in ten, but another choice of orbitals often changes a share by 10 to 60% of itself, and typically moves a centre by 0.1 eV, or by 0.3 for an early metal's d and 0.7 for a metal's p."}, "notes": ["Our DFT code projects the states on free atoms' orbitals, made orthogonal by Löwdin's method, and our own script averages over energy, so counts and shares are approximate.", "A shell's centre is the mean energy of the middle 80% of its filled states, over all its element's atoms, and its marks are the means around their 10% and 90% points. Its count includes its share of the bonds, so a formally empty shell has one too.", "What a shell has below the lowest energy that is counted, as in the 2s bands of N, O and F, is left out, so its count can be short.", "Energies are from the valence-band top, and states are counted down to −12 eV. A shell may have gaps between its marks, so its centre is a mean and needn't be a level. Weight in a distant band can pull a mark far out, and the centre too.", "The shares of the highest filled and the lowest empty state are means over any states that are degenerate with them. Those within 0.3 eV can differ, since a flatter band nearby can outweigh that state.", "The rest of the states lies in shells that aren't named, such as most elements' outer s, or in no orbital, as between the atoms.", "The remaining notes are on the crystal's structure and ground state.", "In a crystal of molecules, the gap in r²SCAN+rVV10 was typically 35 to 45% narrower than by G₀W₀ in our tests."], "structure": {"cell": {"a": 6.36, "b": 8.991, "c": 9.606, "alpha": 96.25, "beta": 92.09, "gamma": 102.97}, "sites": [["C", "2i", 0.0004, 0.2192, 0.2499], ["C", "2i", 0.0023, 0.6341, 0.6878], ["C", "2i", 0.1901, 0.474, 0.3512], ["C", "2i", 0.1966, 0.1793, 0.2242], ["C", "2i", 0.1989, 0.0216, 0.1535], ["C", "2i", 0.2207, 0.4193, 0.9412], ["C", "2i", 0.2399, 0.1892, 0.6123], ["C", "2i", 0.2745, 0.3088, 0.8311], ["C", "2i", 0.3859, 0.4343, 0.3277], ["C", "2i", 0.3885, 0.2885, 0.2636], ["C", "2i", 0.3968, 0.1419, 0.6822], ["C", "2i", 0.4176, 0.2175, 0.8219], ["C", "2i", 0.4104, 0.8308, 0.097], ["C", "2i", 0.4449, 0.9582, 0.3313], ["H", "2i", 0.0509, 0.3872, 0.9646], ["H", "2i", 0.0562, 0.938, 0.182], ["H", "2i", 0.1505, 0.8657, 0.7784], ["H", "2i", 0.1544, 0.6028, 0.668], ["H", "2i", 0.1813, 0.0216, 0.0393], ["H", "2i", 0.1865, 0.5879, 0.3999], ["H", "2i", 0.1659, 0.1672, 0.5071], ["H", "2i", 0.2498, 0.5347, 0.9084], ["H", "2i", 0.256, 0.744, 0.0941], ["H", "2i", 0.3184, 0.4239, 0.0377], ["H", "2i", 0.2975, 0.9007, 0.3796], ["H", "2i", 0.4439, 0.8528, -0.0106], ["H", "2i", 0.4596, 0.7431, 0.7562], ["H", "2i", 0.4935, 0.9294, 0.6081], ["H", "2i", 0.4638, 0.483, 0.6398], ["O", "2i", 0.1631, 0.2917, 0.7023], ["N", "2i", 0.3983, 0.9751, 0.1828]], "relaxed_in": "r²SCAN+rVV10", "starting_structure": "a measured one from the Crystallography Open Database"}, "values": {"filled_shells": {"C 2p": {"electrons_per_atom": 2.8, "centre_eV": -5.08, "lower_mark_eV": -9.3, "upper_mark_eV": -1.2}, "H 1s": {"electrons_per_atom": 0.7, "centre_eV": -5.73, "lower_mark_eV": -9.4, "upper_mark_eV": -2.4}, "O 2p": {"electrons_per_atom": 4.0, "centre_eV": -5.35, "lower_mark_eV": -8.9, "upper_mark_eV": -2.2}, "N 2p": {"electrons_per_atom": 3.3, "centre_eV": -3.64, "lower_mark_eV": -7.9, "upper_mark_eV": -0.1}}, "shares_within_0.3_eV_of_the_valence_band_top_percent": {"C 2p": 48, "N 2p": 33, "H 1s": 15, "the rest": 4}, "shares_within_0.3_eV_of_the_conduction_band_bottom_percent": {"C 2p": 86, "H 1s": 4, "O 2p": 1, "the rest": 8}, "shares_of_the_highest_filled_state_percent": {"N 2p": 52, "C 2p": 21, "H 1s": 20, "O 2p": 1, "the rest": 6}, "shares_of_the_lowest_empty_state_percent": {"C 2p": 84, "H 1s": 6, "the rest": 10}}, "ground_state": {"method": "r²SCAN+rVV10", "program": "our DFT code", "energy_above_hull_meV_per_atom": 199, "magnetic_order": "none"}, "run_times": {"this_property": ["Our DFT code, r²SCAN+rVV10 single point with density of states (62 atoms, 36 k-points, 378-point k-mesh for the density of states): 1.9 min on 16 vCPUs (AMD EPYC)."]}}